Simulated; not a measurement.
{"series": "Responses to fields and strains: AlN with 6 Mg on cation sites and 6 Zr on cation sites, in a cell of 48 formula units, stress-free", "what_changes": "the dopants' arrangement", "about": "These values are gathered from the members' own records, and the series may have further members that aren't given here. A pair of members is compared in the methods that have both. The methods disagree on it if two put it in opposite orders, each by more than any stated margin, and it's otherwise too close to tell if one is within that margin. Signs are counted likewise. A percentage is null where the mean size is within the margin. Agreement between methods doesn't show that they're right.", "quantities": [{"quantity": "the wurtzite phase's static permittivity along c", "methods_and_checks": ["DFT, for one domain at 0 K, from structures that the learned potential PET-MAD proposed. Each functional has its own relaxations. Against measurements, the static permittivity of stress-free cells in r²SCAN+rVV10 had errors of −35 to +15% (9 values) in AlN and its alloys."], "members": [{"member": "in quasi-random arrangement 1", "r²SCAN+rVV10": 12.75, "r²SCAN": 12.74, "PBEsol": 13.79, "LDA": 13.59, "HSE06": 12.81}, {"member": "in quasi-random arrangement 2", "r²SCAN+rVV10": 11.84, "r²SCAN": 11.84, "PBEsol": 12.73, "LDA": 12.49, "HSE06": 11.9}, {"member": "in quasi-random arrangement 3", "r²SCAN+rVV10": 11.49, "r²SCAN": 11.5, "PBEsol": 12.34, "LDA": 12.09, "HSE06": 11.5}, {"member": "in quasi-random arrangement 4", "r²SCAN+rVV10": 11.38, "r²SCAN": 11.37, "PBEsol": 12.13, "LDA": 11.92, "HSE06": 11.34}, {"member": "filling adjacent basal planes in turn", "r²SCAN+rVV10": 10.06, "r²SCAN": 10.08, "PBEsol": 10.82, "LDA": 10.57, "HSE06": 9.98}, {"member": "confined to every second basal plane", "r²SCAN+rVV10": 10.9, "r²SCAN": 10.93, "PBEsol": 11.72, "LDA": 11.46, "HSE06": 10.9}, {"member": "filling whole columns along c", "r²SCAN+rVV10": 12.18, "r²SCAN": 12.26, "PBEsol": 13.1, "LDA": 12.74, "HSE06": 12.29}], "agreement": {"margin": 0.05, "all methods": {"on_each_member's_sign": {"agree": 7, "disagree": 0}, "on_each_pair's_order": {"agree": 21, "disagree": 0}}, "r²SCAN against r²SCAN+rVV10": {"on_each_member's_sign": {"agree": 7, "disagree": 0}, "on_each_pair's_order": {"agree": 21, "disagree": 0}, "mean_difference": 0.0171, "mean_absolute_difference_as_percent_of_the_mean_size": 0.2, "mean_absolute_difference_in_changes_between_members_as_percent_of_their_mean_size": 3.3}, "PBEsol against r²SCAN+rVV10": {"on_each_member's_sign": {"agree": 7, "disagree": 0}, "on_each_pair's_order": {"agree": 21, "disagree": 0}, "mean_difference": 0.861, "mean_absolute_difference_as_percent_of_the_mean_size": 7.5, "mean_absolute_difference_in_changes_between_members_as_percent_of_their_mean_size": 11.4}, "LDA against r²SCAN+rVV10": {"on_each_member's_sign": {"agree": 7, "disagree": 0}, "on_each_pair's_order": {"agree": 21, "disagree": 0}, "mean_difference": 0.609, "mean_absolute_difference_as_percent_of_the_mean_size": 5.3, "mean_absolute_difference_in_changes_between_members_as_percent_of_their_mean_size": 11.3}, "HSE06 against r²SCAN+rVV10": {"on_each_member's_sign": {"agree": 7, "disagree": 0}, "on_each_pair's_order": {"agree": 21, "disagree": 0}, "mean_difference": 0.0171, "mean_absolute_difference_as_percent_of_the_mean_size": 0.4, "mean_absolute_difference_in_changes_between_members_as_percent_of_their_mean_size": 7.5}}}, {"quantity": "the wurtzite phase's e33, in C/m²", "methods_and_checks": ["DFT, for one domain at 0 K, from structures that the learned potential PET-MAD proposed. Each functional has its own relaxations. Against measurements, the constants e of stress-free cells in r²SCAN+rVV10 had errors of −13 to +24% (14 values) in AlN and its alloys."], "members": [{"member": "in quasi-random arrangement 1", "r²SCAN+rVV10": 2.44, "r²SCAN": 2.37, "PBEsol": 2.58, "LDA": 2.7, "HSE06": 2.47}, {"member": "in quasi-random arrangement 2", "r²SCAN+rVV10": 2.28, "r²SCAN": 2.21, "PBEsol": 2.39, "LDA": 2.51, "HSE06": 2.33}, {"member": "in quasi-random arrangement 3", "r²SCAN+rVV10": 2.13, "r²SCAN": 2.06, "PBEsol": 2.23, "LDA": 2.34, "HSE06": 2.17}, {"member": "in quasi-random arrangement 4", "r²SCAN+rVV10": 2.1, "r²SCAN": 2.03, "PBEsol": 2.19, "LDA": 2.31, "HSE06": 2.13}, {"member": "filling adjacent basal planes in turn", "r²SCAN+rVV10": 1.32, "r²SCAN": 1.27, "PBEsol": 1.4, "LDA": 1.46, "HSE06": 1.34}, {"member": "confined to every second basal plane", "r²SCAN+rVV10": 1.78, "r²SCAN": 1.72, "PBEsol": 1.88, "LDA": 1.96, "HSE06": 1.8}, {"member": "filling whole columns along c", "r²SCAN+rVV10": 1.99, "r²SCAN": 1.93, "PBEsol": 2.09, "LDA": 2.17, "HSE06": 2.01}], "agreement": {"margin": 0.015, "all methods": {"on_each_member's_sign": {"agree": 7, "disagree": 0}, "on_each_pair's_order": {"agree": 21, "disagree": 0}}, "r²SCAN against r²SCAN+rVV10": {"on_each_member's_sign": {"agree": 7, "disagree": 0}, "on_each_pair's_order": {"agree": 21, "disagree": 0}, "mean_difference": -0.0643, "mean_absolute_difference_as_percent_of_the_mean_size": 3.2, "mean_absolute_difference_in_changes_between_members_as_percent_of_their_mean_size": 2.0}, "PBEsol against r²SCAN+rVV10": {"on_each_member's_sign": {"agree": 7, "disagree": 0}, "on_each_pair's_order": {"agree": 21, "disagree": 0}, "mean_difference": 0.103, "mean_absolute_difference_as_percent_of_the_mean_size": 5.1, "mean_absolute_difference_in_changes_between_members_as_percent_of_their_mean_size": 4.9}, "LDA against r²SCAN+rVV10": {"on_each_member's_sign": {"agree": 7, "disagree": 0}, "on_each_pair's_order": {"agree": 21, "disagree": 0}, "mean_difference": 0.201, "mean_absolute_difference_as_percent_of_the_mean_size": 10.0, "mean_absolute_difference_in_changes_between_members_as_percent_of_their_mean_size": 10.9}, "HSE06 against r²SCAN+rVV10": {"on_each_member's_sign": {"agree": 7, "disagree": 0}, "on_each_pair's_order": {"agree": 21, "disagree": 0}, "mean_difference": 0.03, "mean_absolute_difference_as_percent_of_the_mean_size": 1.5, "mean_absolute_difference_in_changes_between_members_as_percent_of_their_mean_size": 3.1}}}, {"quantity": "the wurtzite phase's d33 with its plane clamped, in pm/V", "methods_and_checks": ["DFT, for one domain at 0 K, from structures that the learned potential PET-MAD proposed. Each functional has its own relaxations. Against measurements, the constants d of stress-free cells in r²SCAN+rVV10 had errors of −22 to +28% (9 values) in AlN and its alloys."], "members": [{"member": "in quasi-random arrangement 1", "r²SCAN+rVV10": 9.83, "r²SCAN": 9.49, "PBEsol": 11.58, "LDA": 11.61, "HSE06": 10.15}, {"member": "in quasi-random arrangement 2", "r²SCAN+rVV10": 8.9, "r²SCAN": 8.58, "PBEsol": 10.3, "LDA": 10.42, "HSE06": 9.25}, {"member": "in quasi-random arrangement 3", "r²SCAN+rVV10": 8.07, "r²SCAN": 7.78, "PBEsol": 9.35, "LDA": 9.45, "HSE06": 8.35}, {"member": "in quasi-random arrangement 4", "r²SCAN+rVV10": 7.96, "r²SCAN": 7.63, "PBEsol": 9.14, "LDA": 9.33, "HSE06": 8.17}, {"member": "filling adjacent basal planes in turn", "r²SCAN+rVV10": 4.18, "r²SCAN": 4.02, "PBEsol": 4.79, "LDA": 4.8, "HSE06": 4.28}, {"member": "confined to every second basal plane", "r²SCAN+rVV10": 6.18, "r²SCAN": 5.98, "PBEsol": 7.17, "LDA": 7.19, "HSE06": 6.37}, {"member": "filling whole columns along c", "r²SCAN+rVV10": 6.83, "r²SCAN": 6.63, "PBEsol": 7.9, "LDA": 7.84, "HSE06": 7.03}], "agreement": {"margin": 0.05, "all methods": {"on_each_member's_sign": {"agree": 7, "disagree": 0}, "on_each_pair's_order": {"agree": 21, "disagree": 0}}, "r²SCAN against r²SCAN+rVV10": {"on_each_member's_sign": {"agree": 7, "disagree": 0}, "on_each_pair's_order": {"agree": 21, "disagree": 0}, "mean_difference": -0.263, "mean_absolute_difference_as_percent_of_the_mean_size": 3.5, "mean_absolute_difference_in_changes_between_members_as_percent_of_their_mean_size": 3.9}, "PBEsol against r²SCAN+rVV10": {"on_each_member's_sign": {"agree": 7, "disagree": 0}, "on_each_pair's_order": {"agree": 21, "disagree": 0}, "mean_difference": 1.18, "mean_absolute_difference_as_percent_of_the_mean_size": 15.9, "mean_absolute_difference_in_changes_between_members_as_percent_of_their_mean_size": 18.8}, "LDA against r²SCAN+rVV10": {"on_each_member's_sign": {"agree": 7, "disagree": 0}, "on_each_pair's_order": {"agree": 21, "disagree": 0}, "mean_difference": 1.24, "mean_absolute_difference_as_percent_of_the_mean_size": 16.7, "mean_absolute_difference_in_changes_between_members_as_percent_of_their_mean_size": 20.6}, "HSE06 against r²SCAN+rVV10": {"on_each_member's_sign": {"agree": 7, "disagree": 0}, "on_each_pair's_order": {"agree": 21, "disagree": 0}, "mean_difference": 0.236, "mean_absolute_difference_as_percent_of_the_mean_size": 3.2, "mean_absolute_difference_in_changes_between_members_as_percent_of_their_mean_size": 4.6}}}, {"quantity": "the wurtzite phase's thickness coupling kt², in %", "methods_and_checks": ["DFT, for one domain at 0 K, from structures that the learned potential PET-MAD proposed. Each functional has its own relaxations. Against measurements, the coupling of stress-free cells in r²SCAN+rVV10 had errors of −4 to +94% (7 values) in AlN and its alloys."], "members": [{"member": "in quasi-random arrangement 1", "r²SCAN+rVV10": 17.5, "r²SCAN": 16.6, "PBEsol": 19.7, "LDA": 20.7, "HSE06": 18.1}, {"member": "in quasi-random arrangement 2", "r²SCAN+rVV10": 16.2, "r²SCAN": 15.3, "PBEsol": 18.0, "LDA": 19.1, "HSE06": 17.0}, {"member": "in quasi-random arrangement 3", "r²SCAN+rVV10": 14.4, "r²SCAN": 13.6, "PBEsol": 16.0, "LDA": 17.1, "HSE06": 15.1}, {"member": "in quasi-random arrangement 4", "r²SCAN+rVV10": 14.3, "r²SCAN": 13.3, "PBEsol": 15.7, "LDA": 17.0, "HSE06": 14.8}, {"member": "filling adjacent basal planes in turn", "r²SCAN+rVV10": 5.8, "r²SCAN": 5.4, "PBEsol": 6.5, "LDA": 7.0, "HSE06": 6.1}, {"member": "confined to every second basal plane", "r²SCAN+rVV10": 10.2, "r²SCAN": 9.6, "PBEsol": 11.5, "LDA": 12.2, "HSE06": 10.6}, {"member": "filling whole columns along c", "r²SCAN+rVV10": 11.2, "r²SCAN": 10.5, "PBEsol": 12.5, "LDA": 13.1, "HSE06": 11.5}], "agreement": {"margin": 0.15, "all methods": {"on_each_member's_sign": {"agree": 7, "disagree": 0}, "on_each_pair's_order": {"agree": 20, "disagree": 0, "too_close_to_tell": 1}}, "r²SCAN against r²SCAN+rVV10": {"on_each_member's_sign": {"agree": 7, "disagree": 0}, "on_each_pair's_order": {"agree": 20, "disagree": 0, "too_close_to_tell": 1}, "mean_difference": -0.757, "mean_absolute_difference_as_percent_of_the_mean_size": 5.9, "mean_absolute_difference_in_changes_between_members_as_percent_of_their_mean_size": 5.2}, "PBEsol against r²SCAN+rVV10": {"on_each_member's_sign": {"agree": 7, "disagree": 0}, "on_each_pair's_order": {"agree": 20, "disagree": 0, "too_close_to_tell": 1}, "mean_difference": 1.47, "mean_absolute_difference_as_percent_of_the_mean_size": 11.5, "mean_absolute_difference_in_changes_between_members_as_percent_of_their_mean_size": 11.5}, "LDA against r²SCAN+rVV10": {"on_each_member's_sign": {"agree": 7, "disagree": 0}, "on_each_pair's_order": {"agree": 20, "disagree": 0, "too_close_to_tell": 1}, "mean_difference": 2.37, "mean_absolute_difference_as_percent_of_the_mean_size": 18.5, "mean_absolute_difference_in_changes_between_members_as_percent_of_their_mean_size": 17.3}, "HSE06 against r²SCAN+rVV10": {"on_each_member's_sign": {"agree": 7, "disagree": 0}, "on_each_pair's_order": {"agree": 20, "disagree": 0, "too_close_to_tell": 1}, "mean_difference": 0.514, "mean_absolute_difference_as_percent_of_the_mean_size": 4.0, "mean_absolute_difference_in_changes_between_members_as_percent_of_their_mean_size": 5.0}}}, {"quantity": "the wurtzite phase's C33, in GPa", "methods_and_checks": ["DFT, for one domain at 0 K, from structures that the learned potential PET-MAD proposed. Each functional has its own relaxations. Against measurements, the stiffness of stress-free cells in r²SCAN+rVV10 had errors of −16 to +14% (19 values) in AlN and its alloys."], "members": [{"member": "in quasi-random arrangement 1", "r²SCAN+rVV10": 248.0, "r²SCAN": 249.0, "PBEsol": 223.0, "LDA": 232.0, "HSE06": 244.0}, {"member": "in quasi-random arrangement 2", "r²SCAN+rVV10": 257.0, "r²SCAN": 258.0, "PBEsol": 232.0, "LDA": 240.0, "HSE06": 252.0}, {"member": "in quasi-random arrangement 3", "r²SCAN+rVV10": 263.0, "r²SCAN": 265.0, "PBEsol": 239.0, "LDA": 248.0, "HSE06": 259.0}, {"member": "in quasi-random arrangement 4", "r²SCAN+rVV10": 264.0, "r²SCAN": 266.0, "PBEsol": 240.0, "LDA": 248.0, "HSE06": 261.0}, {"member": "filling adjacent basal planes in turn", "r²SCAN+rVV10": 317.0, "r²SCAN": 316.0, "PBEsol": 291.0, "LDA": 305.0, "HSE06": 313.0}, {"member": "confined to every second basal plane", "r²SCAN+rVV10": 287.0, "r²SCAN": 287.0, "PBEsol": 261.0, "LDA": 273.0, "HSE06": 283.0}, {"member": "filling whole columns along c", "r²SCAN+rVV10": 291.0, "r²SCAN": 291.0, "PBEsol": 265.0, "LDA": 277.0, "HSE06": 287.0}], "agreement": {"margin": 1.5, "all methods": {"on_each_member's_sign": {"agree": 7, "disagree": 0}, "on_each_pair's_order": {"agree": 20, "disagree": 0, "too_close_to_tell": 1}}, "r²SCAN against r²SCAN+rVV10": {"on_each_member's_sign": {"agree": 7, "disagree": 0}, "on_each_pair's_order": {"agree": 20, "disagree": 0, "too_close_to_tell": 1}, "mean_difference": 0.714, "mean_absolute_difference_as_percent_of_the_mean_size": 0.4, "mean_absolute_difference_in_changes_between_members_as_percent_of_their_mean_size": 4.7}, "PBEsol against r²SCAN+rVV10": {"on_each_member's_sign": {"agree": 7, "disagree": 0}, "on_each_pair's_order": {"agree": 20, "disagree": 0, "too_close_to_tell": 1}, "mean_difference": -25.1, "mean_absolute_difference_as_percent_of_the_mean_size": 9.1, "mean_absolute_difference_in_changes_between_members_as_percent_of_their_mean_size": 3.7}, "LDA against r²SCAN+rVV10": {"on_each_member's_sign": {"agree": 7, "disagree": 0}, "on_each_pair's_order": {"agree": 20, "disagree": 0, "too_close_to_tell": 1}, "mean_difference": -14.9, "mean_absolute_difference_as_percent_of_the_mean_size": 5.4, "mean_absolute_difference_in_changes_between_members_as_percent_of_their_mean_size": 7.0}, "HSE06 against r²SCAN+rVV10": {"on_each_member's_sign": {"agree": 7, "disagree": 0}, "on_each_pair's_order": {"agree": 20, "disagree": 0, "too_close_to_tell": 1}, "mean_difference": -4.0, "mean_absolute_difference_as_percent_of_the_mean_size": 1.5, "mean_absolute_difference_in_changes_between_members_as_percent_of_their_mean_size": 2.0}}}]}